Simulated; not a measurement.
{"formula": "LiCrGe2O6", "space_group": "P2_1/c", "property": "orbital make-up of the electronic states", "method": {"name": "r²SCAN+U (U = 1 eV on Cr), with Löwdin's projections of the states", "program": "our DFT code", "known_error": "In our tests on eleven compounds of Cr to Ni, VASP's U, which acts on other orbitals than our DFT code's, gave the d states 1 to 9 points more of the valence edge, in one made the lowest empty state another band's, and moved the d states' centre up by up to 0.4 eV and the anion's p down by up to 0.6 in the five where those were compared, while another choice of orbitals often changes a share by 10 to 60% of itself."}, "notes": ["Our DFT code projects the states on free atoms' orbitals, made orthogonal by Löwdin's method, and our own script averages over energy, so counts and shares are approximate.", "A shell's centre is the mean energy of the middle 80% of its filled states, over all its element's atoms, and its marks are the means around their 10% and 90% points. Its count includes its share of the bonds, so a formally empty shell has one too.", "What a shell has below the lowest energy that is counted, as in the 2s bands of N, O and F, is left out, so its count can be short.", "Energies are from the valence-band top, and states are counted down to −12 eV, or −17 for Ge 4s. A shell may have gaps between its marks, so its centre is a mean and needn't be a level. Weight in a distant band can pull a mark far out, and the centre too.", "The U lowers the filled states of the shell that it acts on and raises the empty ones, so these figures depend on its size.", "The shares of the highest filled and the lowest empty state are means over any states that are degenerate with them. Those within 0.3 eV can differ, since a flatter band nearby can outweigh that state.", "The rest of the states lies in shells that aren't named, such as most elements' outer s, or in no orbital, as between the atoms. Most metals' empty p shells aren't projected on, so their neighbours' counts and shares take in part of that weight.", "The remaining notes are on the crystal's structure and ground state.", "In our tests on oxides, the gap in r²SCAN with a U missed measured ones by 0.5 eV on average, and was about as often too wide as too narrow.", "r²SCAN+U can choose the wrong magnetic order, or give one to a crystal that really has none."], "caution": "The crystal's structure or ground state is in some doubt; see the notes after the results.", "values": {"filled_shells": {"Cr 3d": {"electrons_per_atom": 4.0, "centre_eV": -2.11, "lower_mark_eV": -5.3, "upper_mark_eV": -0.2}, "Ge 4s": {"electrons_per_atom": 0.5, "centre_eV": -8.2, "lower_mark_eV": -9.2, "upper_mark_eV": -5.5}, "Ge 4p": {"electrons_per_atom": 1.0, "centre_eV": -5.09, "lower_mark_eV": -6.7, "upper_mark_eV": -2.7}, "O 2p": {"electrons_per_atom": 5.0, "centre_eV": -3.39, "lower_mark_eV": -6.5, "upper_mark_eV": -1.4}}, "shares_within_0.3_eV_of_the_valence_band_top_percent": {"Cr 3d": 54, "O 2p": 41, "Ge 4p": 1, "the rest": 4}, "shares_within_0.3_eV_of_the_conduction_band_bottom_percent": {"Cr 3d": 67, "O 2p": 12, "Ge 4s": 3, "Ge 4p": 3, "the rest": 14}, "shares_of_the_highest_filled_state_percent": {"Cr 3d": 50, "O 2p": 46, "Ge 4p": 1, "Ge 4s": 1, "the rest": 3}, "shares_of_the_lowest_empty_state_percent": {"Cr 3d": 69, "O 2p": 9, "Ge 4p": 4, "Ge 4s": 3, "the rest": 16}, "other_spins_edge_below_the_valence_band_top_eV": 0.98, "other_spins_edge_above_the_conduction_band_bottom_eV": 0.31, "top_and_bottom_have_opposite_spins": false}, "structure": {"cell": {"a": 9.528, "b": 8.738, "c": 5.349, "beta": 103}, "sites": [["Li", "4e", 0.2439, 0.0097, 0.461], ["Cr", "4e", 0.2486, 0.6593, 0.4599], ["Ge", "4e", 0.0548, 0.1588, 0.8259], ["Ge", "4e", 0.4527, 0.1558, 0.2284], ["O", "4e", 0.1126, 0.1863, 0.1603], ["O", "4e", 0.133, 0.5048, 0.2428], ["O", "4e", 0.1359, 0.6679, 0.7403], ["O", "4e", 0.3575, 0.6667, 0.1823], ["O", "4e", 0.3817, 0.2079, 0.4939], ["O", "4e", 0.3855, 0.5257, 0.6713]], "relaxed_in": "r²SCAN+U (U = 1 eV on Cr)", "starting_structure": "a measured one from the Crystallography Open Database"}, "ground_state": {"method": "r²SCAN+U", "program": "our DFT code", "energy_above_hull_meV_per_atom": 29, "magnetic_order": "ferromagnetic", "kind_of_order_is_decided_in_this_method": false}, "notes_on_the_results": {"notes": ["The remaining notes are on the crystal's structure and ground state.", "The magnetic order is undecided, since the lowest states are too close to rank with confidence.", "The gap depends on the order: in r²SCAN+U and on the same k-points, another state, with opposed spins and no net moment, has a gap that is 0.13 eV wider."]}, "run_times": {"this_property": ["Our DFT code, r²SCAN+U single point with density of states (40 atoms, 45 k-points, 462-point k-mesh for the density of states, spin-polarised): 9.1 min on 16 vCPUs (Intel Xeon)."]}}